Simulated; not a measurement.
{"formula": "Zr3PdZn3", "space_group": "Imm2", "property": "relaxed structure and formation energy", "method": {"name": "r²SCAN", "program": "dft", "known_error": "On alloys and other crystals with few anions or none in our tests, it missed measured formation enthalpies by 0.05 eV per atom and volumes by 1.5% on average. Its competing phases and elements may have used any of our builds. Put on one zero, their energies agreed within 0.13 meV per atom in nine of ten, but about one magnetic run in fifty ended in another state."}, "notes": ["A learned potential took the relaxation's first steps, and DFT finished it. No distortion of lower symmetry was looked for, except any that an order of spins or orbitals brings, so the crystal may be unstable against one.", "The hull is built from a list of measured and predicted phases of these elements, in the same method. Most of those were relaxed by a learned potential and then loosely by DFT, which in a few left the potential's cell as it was.", "In our tests the cohesive energies of 22 transition metals missed by 0.4 eV per atom on average, and a compound carries its elements' errors in proportion.", "The states at the Fermi level are averaged over about 0.1 eV.", "A label such as Zr1 counts that element's sites, in the structure's order.", "The formation energy is relative to ω-Zr (lower in r²SCAN than its usual form), fcc Pd (ferromagnetic in r²SCAN, unlike the real metal; the moments lower that metal by about 10 meV per Pd atom) and hcp Zn.", "Our list of phases has no other structure of this formula, so none was compared."], "caution": "Some of these results are doubtful; see the notes after them.", "structure": {"cell": {"a": 3.217, "b": 4.246, "c": 18.597}, "sites": [["Zr", "2a", 0, 0, 0], ["Zr", "2a", 0, 0, 0.3982], ["Zr", "2b", 0, 0.5, 0.1964], ["Pd", "2b", 0, 0.5, 0.6315], ["Zn", "2a", 0, 0, 0.554], ["Zn", "2a", 0, 0, 0.8392], ["Zn", "2b", 0, 0.5, 0.7675]], "relaxed_in": "r²SCAN", "before_relaxation": {"source": "a calculated one from the Alexandria database", "space_group": "Imm2", "cell": {"a": 3.152, "b": 4.31, "c": 18.945}, "sites": [["Zr", "2a", 0, 0, 0], ["Zr", "2a", 0, 0, 0.4038], ["Zr", "2b", 0, 0.5, 0.1998], ["Pd", "2b", 0, 0.5, 0.6345], ["Zn", "2a", 0, 0, 0.5583], ["Zn", "2a", 0, 0, 0.8421], ["Zn", "2b", 0, 0.5, 0.7707]]}}, "values": {"formation_energy_eV_per_atom": -0.368, "energy_above_hull_meV_per_atom": 79, "cohesive_energy_eV_per_atom": 4.02, "band_gap_eV": 0.0, "states_at_fermi_level_per_eV_per_atom": 0.73, "unenhanced_sommerfeld_coefficient_mJ_per_K2_per_mol_of_atoms": 1.73, "density_g_per_cm3": 7.53, "volume_Å3_per_atom": 18.15, "magnetic_order": "ferromagnetic", "kind_of_order_is_decided_in_this_method": true, "net_moment_μB_per_formula_unit": 1.32, "dimensions_of_bonding": 3, "is_polar": true, "nearest_neighbours_Å": {"Zn–Zn": 2.51, "Pd–Zn": 2.53, "Zr–Zn": 2.85, "Zr–Pd": 2.92}, "neighbours": {"Zr1": "5 Zn (4 at 2.85 and 1 at 2.99 Å), 2 Pd at 2.93 Å and 6 Zr (2 at 3.22 and 4 at 3.27 Å)", "Zr2": "7 Zn (4 at 2.88, 1 at 2.90 and 2 at 2.91 Å) and 6 Zr (2 at 3.22 and 4 at 3.27 Å)", "Zr3": "4 Pd at 2.92 Å, 8 Zn (4 at 2.97, 2 at 3.10 and 2 at 3.11 Å) and 2 Zr at 3.22 Å", "Pd": "3 Zn (1 at 2.53 and 2 at 2.57 Å), 6 Zr (4 at 2.92 and 2 at 2.93 Å) and 2 Pd at 3.22 Å", "Zn1": "2 Pd at 2.57 Å (112° apart), 7 Zr (4 at 2.85, 1 at 2.90 and 2 at 3.10 Å) and 2 Zn at 3.22 Å", "Zn2": "4 Zn (2 at 2.51 and 2 at 3.22 Å, the nearest two 116° apart) and 7 Zr (4 at 2.88, 1 at 2.99 and 2 at 3.11 Å)", "Zn3": "4 Zn (2 at 2.51 and 2 at 3.22 Å), 1 Pd at 2.53 Å and 6 Zr (2 at 2.91 and 4 at 2.97 Å)"}, "lowest_mixture_of_other_formulas": [{"formula": "ZrZn2", "space_group": "Fd-3m", "share_of_atoms": 0.429, "formation_energy_eV_per_atom": -0.374, "structure_is_from": "the Materials Project"}, {"formula": "ZrPd", "space_group": "Cmcm", "share_of_atoms": 0.286, "formation_energy_eV_per_atom": -0.68, "structure_is_from": "the Materials Project"}, {"formula": "ZrZn", "space_group": "Pm-3m", "share_of_atoms": 0.286, "formation_energy_eV_per_atom": -0.322, "structure_is_from": "the Materials Project"}], "energy_above_that_mixture_meV_per_atom": 79}, "notes_on_the_results": {"notes": ["DFT often gives a metal weak moments that the real one lacks, so this one's may not be real."]}, "run_times": {"relaxation_and_ground_state": ["The learned potential PET-MAD, first guess at the structure, which DFT may not use (7 atoms): 12 s on 4 vCPUs (Intel Xeon).", "r²SCAN single point, 10 runs (7 atoms): from 12 s (336 k-points, light settings) to 44 s (336 k-points, spin-polarised, light settings) on 4 vCPUs (AMD EPYC), summing to 4.7 min.", "r²SCAN single point, 3 runs (spin-polarised): from 11 s (7 atoms, 675 k-points) to 81 s (14 atoms, 144 k-points, light settings) on 16 vCPUs (AMD EPYC), summing to 2.3 min.", "r²SCAN relaxation (7 atoms, 288 k-points, spin-polarised, 5 steps): 24 s on 16 vCPUs (AMD EPYC).", "r²SCAN relaxation (7 atoms, 288 k-points, 6 steps): 31 s on 4 vCPUs (AMD EPYC).", "r²SCAN single point with band energies (7 atoms, 675 k-points, bands at 282 k-points, spin-polarised): 32 s on 16 vCPUs (AMD EPYC).", "Together these used 74 vCPU-minutes."]}}